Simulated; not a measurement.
{"formula": "Pb4SeBr6", "space_group": "Imm2", "property": "relaxed structure and formation energy", "method": {"name": "r²SCAN+rVV10", "program": "dft", "known_error": "On compounds with a large volume per atom in our tests, it missed measured formation enthalpies by 0.06 eV per atom and volumes by 1.7% on average. Its competing phases and elements may have used one too. Put on one zero, their energies agreed within 0.13 meV per atom in nine of ten, but about one magnetic run in fifty ended in another state."}, "notes": ["A learned potential took the relaxation's first steps, and DFT finished it. No distortion of lower symmetry was looked for, except any that an order of spins or orbitals brings, so the crystal may be unstable against one.", "The values with spin–orbit coupling rest on a further run, with no atom moved. All the others leave it out. In our tests on four compounds of Pb, formation energies lay 0.12 eV per atom below measured enthalpies on average without the coupling, and 0.03 below with it.", "The hull is built from a list of measured and predicted phases of these elements, in the same method. Most of those were relaxed by a learned potential and then loosely by DFT, which in a few left the potential's cell as it was.", "Without spin–orbit coupling, which lowers free atoms of Tl, Pb, Bi and Po, the cohesive energy is too high.", "A label such as Pb1 counts that element's sites, in the structure's order.", "The formation energy is relative to fcc Pb, trigonal Se and solid Br₂.", "Without spin–orbit coupling, the gap in r²SCAN+rVV10 of a halide of Tl or Pb is typically about 10% too narrow.", "With spin–orbit coupling a gap in r²SCAN+rVV10 is usually too narrow, so it needn't be nearer the real one than the gap without."], "caution": "Some of these results are doubtful; see the notes after them.", "values": {"formation_energy_eV_per_atom": -0.957, "energy_above_hull_meV_per_atom": 28, "cohesive_energy_eV_per_atom": 3.14, "band_gap_eV": 2.28, "gap_is_direct": false, "least_direct_gap_eV": 2.35, "density_g_per_cm3": 6.84, "volume_Å3_per_atom": 30.61, "magnetic_order": "none", "formation_energy_with_spin_orbit_eV_per_atom": -0.862, "band_gap_with_spin_orbit_eV": 1.79, "least_direct_gap_with_spin_orbit_eV": 1.92, "dimensions_of_bonding": 3, "is_polar": true, "nearest_neighbours_Å": {"Pb–Se": 2.81, "Pb–Br": 3.03}, "neighbours": {"Pb1": "1 Se at 2.81 Å and 6 Br (4 at 3.08 and 2 at 3.46 Å)", "Pb2": "2 Se at 2.82 Å and 2 Br at 3.03 Å [PbSe₂Br₂, all to one side, with angles of 84, 100 and 163°]", "Pb3": "8 Br at 3.05 to 3.57 Å", "Se": "3 Pb (1 at 2.81 and 2 at 2.82 Å)", "Br1": "3 Pb (2 at 3.05 and 1 at 3.46 Å, the nearest two 90° apart)", "Br2": "4 Pb (1 at 3.03, 2 at 3.05 and 1 at 3.13 Å)", "Br3": "5 Pb (2 at 3.08, 2 at 3.34 and 1 at 3.57 Å)"}, "lowest_mixture_of_other_formulas": [{"formula": "PbBr2", "space_group": "Pnma", "share_of_atoms": 0.818, "formation_energy_eV_per_atom": -1.055, "structure_is_from": "the Materials Project"}, {"formula": "PbSe", "space_group": "Fm-3m", "share_of_atoms": 0.182, "formation_energy_eV_per_atom": -0.669, "structure_is_from": "the Materials Project"}], "energy_above_that_mixture_meV_per_atom": 28}, "measured": ["The measured optical gap is 2.62 eV, at an unstated temperature, taken here to be of the form with space group Imm2 (quoted by Zhao et al., Dalton Transactions, 2024).", "Measured: density 6.84 g/cm³ (orthorhombic, experimental, not from X-rays).", "Measured: density 6.886 g/cm³ (orthorhombic, X-ray density).", "Measured: optical gap 1.6 eV (single crystal, 298 K, approximate value, reflectance).", "Measured: optical gap 1.6 eV (reflection spectra)."], "structure": {"cell": {"a": 4.332, "b": 15.765, "c": 9.859}, "sites": [["Pb", "2a", 0, 0, 0], ["Pb", "2b", 0, 0.5, 0.0315], ["Pb", "4d", 0, 0.2452, 0.7776], ["Se", "2a", 0, 0, 0.7147], ["Br", "4d", 0, 0.1189, 0.2949], ["Br", "4d", 0, 0.3102, 0.078], ["Br", "4d", 0, 0.3629, 0.4687]], "relaxed_in": "r²SCAN+rVV10", "before_relaxation": {"source": "a calculated one from the Materials Project", "space_group": "Imm2", "cell": {"a": 4.374, "b": 16.046, "c": 10.172}, "sites": [["Pb", "2a", 0, 0, 0], ["Pb", "2b", 0, 0.5, 0.0434], ["Pb", "4d", 0, 0.2406, 0.7822], ["Se", "2a", 0, 0, 0.7211], ["Br", "4d", 0, 0.1224, 0.2976], ["Br", "4d", 0, 0.3085, 0.0822], ["Br", "4d", 0, 0.3639, 0.4718]]}}, "notes_on_the_results": {"notes": ["Through its 1 Se and 6 Br, Pb1 shares edges with 8 Pb, and corners with 6 Pb. Through its 2 Se and 2 Br, Pb2 shares corners with 10 Pb (Pb–Se/Br–Pb 100 to 130°). Through its 8 Br, Pb3 shares faces with 2 Pb, edges with 7 Pb, and corners with 5 Pb.", "Another structure of this formula, one from the Materials Project in space group Cm, lies 5 meV per atom below the crystal, which counts as a tie, and has nearly the same volume.", "The relaxed crystal is itself among the listed phases, one from the Materials Project, and the Materials Project or the COD lists a sample in its space group.", "No moments survive from a start with parallel spins.", "The band gap is indirect, from a point near k = (0.3, 1, 0) to the zone-boundary point k = (0, 0.5, 0.5). The least direct gap lies at the zone-boundary point k = (0, 0.5, 0.5). Here k is in the reciprocal axes of the conventional cell."]}, "run_times": {"relaxation_and_ground_state": ["r²SCAN+rVV10 single point, 2 runs (11 atoms): 12 s (24 k-points) and 34 s (40 k-points, spin-polarised) on 4 vCPUs (AMD EPYC).", "r²SCAN+rVV10 relaxation, 2 runs (11 atoms): 10 s (135 k-points, 2 steps) and 14 s (40 k-points, 8 steps) on 16 vCPUs (AMD EPYC).", "r²SCAN+rVV10 single point with band energies (11 atoms, 40 k-points, bands at 44 k-points): 13 s on 16 vCPUs (AMD EPYC).", "r²SCAN+rVV10 single point with band energies (11 atoms, 40 k-points, bands at 12 k-points): 25 s on 4 vCPUs (AMD EPYC).", "r²SCAN+rVV10+SOC single point with band energies, 2 runs (11 atoms, 24 k-points): 14 s (bands at 10 k-points) and 21 s (with a search for the band edges over many further k-points) on 16 vCPUs (AMD EPYC).", "Together these used 24 vCPU-minutes."]}}